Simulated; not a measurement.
{"formula": "BeO", "space_group": "P6_3mc", "property": "the elastic constants, and the bulk, shear and Young's moduli, in a hybrid", "method": {"name": "small strains in a hybrid, starting from the crystal as relaxed in r²SCAN0", "program": "dft", "run_in": "r²SCAN0", "as_run": ["The DFT code strained the relaxed crystal in r²SCAN0. Its stresses are corrected for a coarse k-mesh by runs of r²SCAN."], "in_general": "The crystal is strained slightly along each independent direction, in the hybrid that relaxed it and its own magnetic order. Each cell's atoms are relaxed on a coarse k-mesh, and r²SCAN's change of stress on a fine one corrects for that, except in a magnetic or correlated insulator, or where a strain nearly closes r²SCAN's gap. The moduli are Hill's means at 0 K. The DFT code relaxes the crystal and each strained cell's atoms, and gives the stresses. Our own scripts combine them and fit the constants."}, "notes": ["The DFT code strained the relaxed crystal in r²SCAN0. Its stresses are corrected for a coarse k-mesh by runs of r²SCAN."], "values": {"bulk_modulus_in_GPa": 237, "shear_modulus_in_GPa": 175, "Young's_modulus_in_GPa": 421}, "structure": {"cell": {"a": 2.675, "c": 4.342}, "sites": [["Be", "2b", "1/3", "2/3", 0], ["O", "2b", "1/3", "2/3", 0.3779]], "relaxed_in": "r²SCAN0", "starting_structure": "a measured one from the Crystallography Open Database"}, "notes_on_the_results": {"notes": ["Elastic constants in GPa (atoms relaxed under strains of about 1%, x along a and y in the plane of a and b): C₁₁ = 485, C₁₂ = 133, C₁₃ = 93.5, C₃₃ = 526, C₄₄ = 156.", "A polycrystal, by Hill's mean: bulk modulus 237 GPa, shear modulus 175 GPa, Young's modulus 421 GPa, Poisson's ratio 0.20.", "Held at the hybrid's lattice and not its own, and with its atoms relaxed, r²SCAN gives a bulk modulus of 241 GPa and a shear modulus of 171 GPa."]}, "run_times": {"this_calculation": ["r²SCAN relaxation in a fixed cell for the elastic constants, 5 runs (4 atoms, 847 k-points): from 3 s (3 steps) to 9 s (4 steps) on 4 vCPUs (AMD EPYC), summing to 27 s.", "r²SCAN0 relaxation in a fixed cell for the elastic constants, 4 runs (4 atoms, 144 k-points, 3 steps): 7 to 13 s each on 16 vCPUs (AMD EPYC), summing to 36 s.", "r²SCAN single point for the elastic constants, 8 runs (4 atoms): from 1 s (144 k-points) to 3 s (847 k-points) on 4 vCPUs (AMD EPYC), summing to 12 s.", "Together these used 12 vCPU-minutes."]}}